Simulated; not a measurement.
{"formula": "C12H15NO5", "space_group": "P2_1", "property": "spin–orbit splittings at the band edges", "method": {"name": "r²SCAN with spin–orbit coupling", "program": "dft", "known_error": "In our tests on 11 semiconductors with no atom heavier than tellurium, r²SCAN's split-off energies were typically 5% under the measured ones (in Carrier and Wei, arXiv:cond-mat/0403409), while its gaps are usually too narrow, and its spin splittings have had only one test against measurement (Sakano et al., arXiv:1205.3005)."}, "notes": ["The bands, and so the gap, were made self-consistent with spin–orbit coupling, with no atom moved.", "Coordinates of k are in the reciprocal axes of the conventional cell.", "The remaining notes are on the crystal's structure and ground state.", "In a crystal of molecules, the gap in r²SCAN+rVV10 was typically 35 to 45% narrower than by G₀W₀ in our tests."], "structure": {"cell": {"a": 7.05, "b": 6.796, "c": 11.498, "beta": 98.88}, "sites": [["C", "2a", 0.0809, 0.0004, 0.1474], ["C", "2a", 0.1057, 0, 0.9551], ["C", "2a", 0.1088, 0.0043, 0.2784], ["C", "2a", 0.0887, 0.491, 0.033], ["C", "2a", 0.2115, 0.0066, 0.0678], ["C", "2a", 0.1857, 0.1717, 0.5941], ["C", "2a", 0.2187, 0.4257, 0.7294], ["C", "2a", 0.2532, 0.9611, 0.5994], ["C", "2a", 0.2476, 0.493, 0.1247], ["C", "2a", 0.2703, 0.4714, 0.8597], ["C", "2a", 0.3277, 0.3188, 0.5528], ["C", "2a", 0.3842, 0.4504, 0.6608], ["H", "2a", 0.0464, 0.1823, 0.5374], ["H", "2a", 0.1595, 0.009, 0.8723], ["H", "2a", 0.1651, 0.8617, 0.3136], ["H", "2a", 0.1552, 0.8701, 0.6413], ["H", "2a", 0.2106, 0.1194, 0.3128], ["H", "2a", 0.2044, 0.4923, 0.2134], ["H", "2a", 0.2509, 0.9052, 0.5101], ["H", "2a", 0.3647, 0.0198, 0.0898], ["H", "2a", 0.3435, 0.4505, 0.4069], ["H", "2a", 0.3487, 0.611, 0.8702], ["H", "2a", 0.3612, 0.3551, 0.9035], ["H", "2a", 0.4106, 0.6029, 0.639], ["H", "2a", 0.4569, 0.9717, 0.7429], ["H", "2a", 0.4537, 0.2403, 0.5316], ["H", "2a", 0.4882, 0.8905, 0.2845], ["O", "2a", 0.0645, 0.5489, 0.6784], ["O", "2a", 0.1668, 0.2266, 0.7136], ["O", "2a", 0.2394, 0.4226, 0.4517], ["O", "2a", 0.4201, 0.4962, 0.1139], ["O", "2a", 0.4458, 0.9413, 0.6582], ["N", "2a", 0.0982, 0.4886, 0.9136]], "relaxed_in": "r²SCAN+rVV10", "starting_structure": "a measured one from the Crystallography Open Database"}, "values": {"r²SCAN_gap_without_the_coupling_eV": 2.79, "r²SCAN_gap_with_the_coupling_eV": 2.79, "valence_top_at": "zone-boundary point k = (0.5, 0, −0.5)", "conduction_bottom_at": "near k = (0.1, 0, 0.06)", "valence_spin_splitting_meV": 0, "valence_spin_splitting_coefficient_α_eV_Å": "under 0.05", "conduction_spin_splitting_meV": 0, "conduction_spin_splitting_coefficient_α_eV_Å": "under 0.05"}, "ground_state": {"method": "r²SCAN+rVV10", "program": "dft", "energy_above_hull_meV_per_atom": 228, "magnetic_order": "none"}, "notes_on_the_results": {"notes": ["Without the coupling, neither edge is a threefold level that lies clear of the other bands, so no split-off energy is given.", "Spins at the valence edge: the band's two branches lie within 1 meV of each other. Near the zone-boundary point k = (0.5, 0, −0.5) they have no splitting that is linear in k, or one with a coefficient under 0.05 eV Å.", "Spins at the conduction edge: the band's two branches lie within 1 meV of each other. Near Γ they have no splitting that is linear in k, or one with a coefficient under 0.05 eV Å.", "The remaining notes are on the crystal's structure and ground state.", "Its volume ends 6% smaller than in the measured structure from which it began. The calculation leaves out thermal and zero-point expansion."]}, "run_times": {"this_property": ["r²SCAN single point, 2 runs (66 atoms): 11 s (18 k-points) and 30 s (90 k-points) on 16 vCPUs (Intel Xeon).", "r²SCAN single point with band energies, 3 runs (66 atoms, 18 k-points): from 14 s (bands at 11 k-points) to 53 s (bands at 69 k-points) on 16 vCPUs (Intel Xeon), summing to 1.9 min.", "r²SCAN+SOC single point with band energies (66 atoms, 18 k-points, with a search for the band edges over many further k-points): 4.7 min on 16 vCPUs (Intel Xeon).", "Together these used 1.9 vCPU-hours."]}}